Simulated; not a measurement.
{"formula": "Ho3GaS6", "space_group": "Cmc2_1", "property": "surface energy and band edges", "of": {"face": "(1 1 1)", "terminations": ["Ho, with S at 0.38 Å beneath it as cut", "GaS, with S at 0.27 Å beneath it as cut"]}, "method": {"name": "r²SCAN on a slab", "program": "our DFT code"}, "notes": ["The cut breaks 9.0 Ho–S (2.66 to 2.94 Å) and 2.3 Ga–S (2.26 Å) bonds per nm², for the two new faces together.", "The slab's two sides differ, so its energy and stress are their means, and any pair of numbers is in the order of the terminations.", "The slab is bare and stoichiometric. A learned potential (PET-OMat) chose its cut.", "The remaining notes are on the crystal's structure and ground state.", "Ho is calculated as trivalent, with its 4f electrons held in the core, so their moment and levels are left out. Its PAW file is pslibrary's, regenerated with an added f projector that was set by agreement with VASP.", "The gap in r²SCAN is usually too narrow, but the 4f levels that are left out, above all Pr's and Tb's, can really lie inside a wide gap, and make the real one narrower still."], "caution": "Some of these results are doubtful; see the notes after them.", "values": {"mean_surface_energy_J_per_m2": null, "ionisation_energy_eV": null, "electron_affinity_eV": null}, "structure": {"cell": {"a": 10.622, "b": 13.193, "c": 6.415}, "sites": [["Ho", "4a", 0, 0.0978, 0], ["Ho", "8b", 0.1848, 0.4006, 0.0896], ["Ga", "4a", 0, 0.299, 0.626], ["S", "4a", 0, 0.2826, 0.275], ["S", "4a", 0, 0.4595, 0.7714], ["S", "8b", 0.1627, 0.0307, 0.2936], ["S", "8b", 0.1656, 0.2325, 0.8054]], "relaxed_in": "r²SCAN", "starting_structure": "a calculated one from the Materials Project", "slab": {"atoms": 80, "thickness_A": 20.3, "surface_cell": {"a": 8.47, "b": 10.62, "gamma": 80.2}}}, "ground_state": {"method": "r²SCAN", "program": "our DFT code", "energy_above_hull_meV_per_atom": 0, "magnetic_order_without_4f_moments": "none"}, "notes_on_the_results": {"notes": ["As cut, the slab has an electric field inside, from a polar cut or from charge that passes between its sides, and it wasn't relaxed. Another termination of this face needn't have one. Such a field tilts a slab's levels, and makes its energy depend on its thickness. So its figures are unreliable, and none is given as a value."], "on_the_method": {"known_error": "None applies, since it gives no value."}}, "run_times": {"this_property": ["The learned potential PET-OMat, first guess at the structure, which DFT may not use (20 atoms): 9 s on 4 vCPUs (Intel Xeon).", "The learned potential PET-OMat, screening and relaxations of candidate slabs, 4 runs (at most 128 atoms): from 91 s (1 face) to 9.0 min (13 faces) on 16 vCPUs (AMD EPYC), summing to 17 min.", "Our DFT code, r²SCAN relaxation in a fixed cell (40 atoms, 6 k-points, cell with vacuum, 4 steps): 49 s on 4 vCPUs (Intel Xeon 6975P-C).", "Our DFT code, r²SCAN relaxation in a fixed cell, 5 runs (6 k-points, cell with vacuum): from 19 s (40 atoms, 5 steps) to 46 s (60 atoms, 8 steps) on 16 vCPUs (AMD EPYC), summing to 2.5 min.", "Our DFT code, r²SCAN single point, 10 runs: from 22 s (20 atoms, 36 k-points) to 94 s (40 atoms, 12 k-points, cell with vacuum) on 4 vCPUs, summing to 7.0 min.", "Our DFT code, r²SCAN single point, 10 runs: from 24 s (40 atoms, 28 k-points) to 6.8 min (200 atoms, 4 k-points, cell with vacuum) on 16 vCPUs (AMD EPYC), summing to 24 min.", "Our DFT code, r²SCAN single point (200 atoms, 16 k-points, cell with vacuum): 17 min on 32 vCPUs (Intel Xeon).", "Our DFT code, r²SCAN single point with band energies, 3 runs (60 atoms, cell with vacuum): from 53 s (8 k-points, bands at 14 k-points) to 87 s (12 k-points, bands at 16 k-points) on 16 vCPUs (AMD EPYC), summing to 3.5 min.", "Our DFT code, r²SCAN single point with band energies, 2 runs (20 atoms, bands at 1 k-point): 15 s (16 k-points) and 24 s (36 k-points) on 4 vCPUs (AMD EPYC).", "Our DFT code, HSE06 single point with band energies (20 atoms, 36 k-points, bands at 3 k-points): 4.6 min on 16 vCPUs (AMD EPYC).", "Our DFT code, HSE06 single point, 3 runs (40 atoms, 4 k-points, cell with vacuum): 12 to 22 min each on 16 vCPUs (AMD EPYC), summing to 49 min.", "Together these used 37 vCPU-hours.", "These runs were for 6 cuts of its faces together."]}}